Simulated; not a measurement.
{"formula": "Sr2CuUO6", "space_group": "C2/m", "property": "relaxed structure and formation energy", "method": {"name": "r²SCAN", "program": "dft", "known_error": "On compounds of Pa to Cm in our tests, with or without rVV10, it missed over 50 measured formation enthalpies by 0.07 to 0.08 eV per atom and 147 volumes by 2.2% on average. Its competing phases and elements may have used any of our builds. Put on one zero, their energies agreed within 0.13 meV per atom in nine of ten, but about one magnetic run in fifty ended in another state."}, "notes": ["A learned potential took the relaxation's first steps, and DFT finished it. No distortion of lower symmetry was looked for, except any that an order of spins or orbitals brings, so the crystal may be unstable against one.", "The values with spin–orbit coupling rest on a further run, with no atom moved and the spins started along c. All the others leave it out. With Pa to Cm we haven't tested the coupling's effect on the formation energy against measurement, and it can differ much between functionals and between programs.", "The hull is built from a list of measured and predicted phases of these elements, in the same method. Most of those were relaxed by a learned potential and then loosely by DFT, which in a few left the potential's cell as it was.", "In our tests the cohesive energies of 22 transition metals missed by 0.4 eV per atom on average, and a compound carries its elements' errors in proportion.", "In our tests the cohesive energies of Th to Cm missed by up to 1 eV per atom.", "A label such as O1 counts that element's sites, in the structure's order.", "The formation energy is relative to fcc Sr (ferromagnetic in r²SCAN, unlike the real metal; the moments lower that metal by about 8 meV per Sr atom), fcc Cu, α-U and O₂ molecules.", "Our list of phases has no other structure of this formula, so none was compared.", "Uranium has no stable isotope, so this crystal is radioactive.", "Its gap is called direct or indirect in the zone of the magnetic cell, which is twice as large as the crystal's primitive cell and folds its bands.", "With spin–orbit coupling a gap in r²SCAN is usually too narrow, so it needn't be nearer the real one than the gap without.", "r²SCAN can choose the wrong magnetic order, or give one to a crystal that really has none."], "caution": "Some of these results are doubtful; see the notes after them.", "structure": {"cell": {"a": 10.317, "b": 5.597, "c": 5.697, "beta": 121.17}, "sites": [["Sr", "4i", 0.2563, 0, 0.782], ["Cu", "2a", 0, 0, 0], ["U", "2d", 0, 0.5, 0.5], ["O", "4i", 0.2793, 0, 0.3706], ["O", "8j", 0.0496, 0.2425, 0.8089]], "relaxed_in": "r²SCAN", "before_relaxation": {"source": "a calculated one from the Alexandria database", "space_group": "C2/m", "cell": {"a": 10.632, "b": 5.629, "c": 5.685, "beta": 120.51}, "sites": [["Sr", "4i", 0.2542, 0, 0.7837], ["Cu", "2a", 0, 0, 0], ["U", "2d", 0, 0.5, 0.5], ["O", "4i", 0.287, 0, 0.384], ["O", "8j", 0.0543, 0.2423, 0.8129]]}}, "values": {"formation_energy_eV_per_atom": -2.825, "energy_above_hull_meV_per_atom": 50, "cohesive_energy_eV_per_atom": 5.82, "band_gap_eV": 1.39, "gap_is_direct": true, "least_direct_gap_eV": 1.39, "density_g_per_cm3": 6.76, "volume_Å3_per_atom": 14.07, "magnetic_order": "antiferromagnetic", "kind_of_order_is_decided_in_this_method": true, "net_moment_μB_per_formula_unit": 0.0, "formation_energy_with_spin_orbit_eV_per_atom": -2.852, "band_gap_with_spin_orbit_eV": 1.26, "dimensions_of_bonding": 3, "is_polar": false, "nearest_neighbours_Å": {"Cu–O": 1.97, "U–O": 2.0, "Sr–O": 2.47}, "neighbours": {"Sr": "7 O at 2.47 to 2.90 Å [3 more O at 3.24 to 3.28 Å]", "Cu": "6 O (4 at 1.97 and 2 at 2.54 Å)", "U": "6 O (2 at 2.00 and 4 at 2.12 Å) [UO₆ octahedron, angles 86 to 94°]", "O1": "1 U at 2.00 Å, 3 Sr (1 at 2.47 and 2 at 2.90 Å) and 1 Cu at 2.54 Å", "O2": "1 Cu at 1.97 Å, 1 U at 2.12 Å and 2 Sr at 2.59 and 2.60 Å"}, "shortest_distances_of_other_pairs_Å": {"Sr–Cu": 3.45, "Sr–U": 3.52, "Sr–Sr": 3.79, "Cu–U": 3.99}, "lowest_mixture_of_other_formulas": [{"formula": "Sr2UO5", "space_group": "P2_1/c", "share_of_atoms": 0.8, "formation_energy_eV_per_atom": -3.401, "structure_is_from": "the Materials Project"}, {"formula": "CuO", "space_group": "C2/c", "share_of_atoms": 0.2, "formation_energy_eV_per_atom": -0.771, "structure_is_from": "the Materials Project"}], "energy_above_that_mixture_meV_per_atom": 50}, "notes_on_the_results": {"notes": ["Through its 7 O, Sr shares edges with 4 Sr, 3 Cu and 3 U, and corners with 2 Sr, 1 Cu and 1 U. Through its 6 O, Cu shares edges with 6 Sr, and corners with 2 Sr and 6 U. Through its 6 O, U shares edges with 6 Sr, and corners with 2 Sr and 6 Cu.", "Without a U, the gap in r²SCAN of a compound with moments on an open d shell can be several times too narrow."]}, "run_times": {"relaxation_and_ground_state": ["The learned potential PET-OMat, first guess at the structure, which DFT may not use (10 atoms): 10 s on 4 vCPUs (AMD EPYC).", "r²SCAN single point, 4 runs (10 atoms): from 14 s (135 k-points, light settings) to 21 s (128 k-points, spin-polarised, light settings) on 4 vCPUs (Intel Xeon), summing to 69 s.", "r²SCAN single point, 9 runs (spin-polarised): from 7 s (10 atoms, 294 k-points) to 32 s (20 atoms, 64 k-points, light settings) on 16 vCPUs, summing to 2.2 min.", "r²SCAN relaxation (10 atoms, 135 k-points, spin-polarised, 9 steps): 79 s on 16 vCPUs (Intel Xeon).", "r²SCAN single point with band energies, 4 runs (20 atoms, spin-polarised): from 8 s (24 k-points, bands at 13 k-points) to 77 s (160 k-points, bands at 146 k-points) on 16 vCPUs (Intel Xeon), summing to 2.8 min.", "r²SCAN+SOC single point with band energies, 2 runs (20 atoms, 24 k-points): 44 s (with a search for the band edges over many further k-points) and 49 s (bands at 13 k-points) on 16 vCPUs (Intel Xeon).", "Together these used 2.2 vCPU-hours."]}}